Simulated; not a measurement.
{"title": "Diffusion of Li through Ta₂AlC, by Al vacancies", "series": ["Guests in Ta₂AlC, on the Al site", "Li in conducting carbides, on a metal's site"], "method": "Plane-wave PAW DFT in our DFT code, in a neutral periodic cell of the ideal crystal, of fixed size, at 0 K, with no zero-point energy or spin–orbit coupling. The learned potential PET-OMat-S 1.0 proposed starting structures, and gives none of the values. r²SCAN relaxed them with quicker settings: a 2×2×2 k-mesh, a smearing of 0.2 eV, coarser grids, larger cores for a host's late metals, and plane waves that fade out around 390 eV. r²SCAN's energies are single points at those structures, on a 6×6×5 mesh (interpolated from a coarser one) with that cutoff at 390 eV and a search for lower electronic and magnetic states, and are extrapolated from a smearing of 0.1 eV to none. PBEsol, RPBE and optB86b-vdW gave single points on the coarse mesh, with spin only where r²SCAN has moments and with those structures stretched to each one's own lattice, and take r²SCAN's correction for the mesh. Tantalum has 13 valence electrons.", "search": "The potential found 11 forms and tried 49 paths between them. r²SCAN then made 12 relaxations, screened the saddles that could matter by single points, and made 3 climbing-image elastic bands, from bent starts. No saddle's vibrations were calculated. The search allows one vacancy, within 6.1 Å of the guest, and at most one host atom on a wrong site, so it leaves out clusters of vacancies. This is diffusion through the perfect lattice, while in a real film grain boundaries are often much faster.", "definitions": "The migration barrier is the highest saddle of the lowest path found on which the guest can travel without end, over the defect's lowest form. The pair has to travel as a whole, so the vacancy must also get round the guest, or leave it and come back. A binding energy is positive where the two attract. The activation energies are the highest saddle over the lone guest on its site, with and without the cost of making the vacancy, and hold at low temperature while few guests are paired. But where a vacancy costs less than the binding energy, most guests on these sites are paired in equilibrium, so the one with equilibrium vacancies counts from the pair, and equals the migration barrier. Clusters aren't allowed for. A guest that prefers another sort of site has to pay that difference too. A removed host atom joins its own pure element (body-centred cubic Ta; face-centred cubic Al; diamond), so energies for different sites aren't for one equilibrium. A relaxation volume is by how much the defect would swell the crystal at a fixed shape (which the bulk modulus also assumes), and directions are on the conventional cell's three axes.", "known_errors": "Against measurements, the main method's activation energies with equilibrium vacancies, taken at a pure element's chemical potential or midway between the two and not at these records' narrower limits, were 51% off on average (2.25 eV, and at worst 101% too high, for Mo in MoSi₂) for 10 cases in TiC, ZrC, NbC, NiAl, MoSi₂, TiSi₂, CoSi₂ and TiN, and 9 were too high. That misses our mark for the values. The other functionals erred alike. The cell's size and the search's limits explain a part. The rest, which wasn't tested, is probably that real samples are off stoichiometry, and diffuse by clusters of defects or along boundaries. So diffusion in a real film may be many decades faster. The barrier wasn't checked apart from the other terms. In tests, a final mesh 1.6 times as dense moved 9 barriers by 0.01 eV on average (0.4% of their size, and 0.03 eV at most), and 21 vacancies' formation energies by 0.03 eV on average (1.4% of their size, and 0.13 eV at most). Cells of twice the size moved 14 barriers by 0.09 eV on average (3.0% of their size, and 0.39 eV at most), and 12 vacancies' formation energies by 0.07 eV on average (2.3% of their size, and 0.29 eV at most). VASP in our DFT code's place moved 7 barriers by 0.01 eV on average (0.3% of their size, and 0.02 eV at most), and 4 vacancies' formation energies by 0.01 eV on average (0.3% of their size, and 0.02 eV at most). The search can miss a lower path or form. Of 53 routes that a test searched again, twice as hard and with other potentials, 4 ended with a saddle or a resting form over 0.1 eV lower, and 2 with one that much higher, by up to 23% of the barrier. Binding energies are less sure in proportion. The denser mesh moved 7 of them by 0.03 eV on average (9% of their size, and 0.06 eV at most), and the larger cells moved 10 by 0.04 eV (10%, and 0.14 eV at most).", "host": {"name": "Ta₂AlC", "structure": "layered MAX phase", "space_group": "P6_3/mmc (194)", "r²SCAN lattice constants, Å": [3.076, 3.076, 13.93], "r²SCAN bulk modulus, GPa": 205, "supercell": "128 sites, at least 12.3 Å from their images", "formation energy, eV per atom": {"r²SCAN": -0.62, "PBEsol": -0.58, "RPBE": -0.56, "optB86b-vdW": -0.57}}, "values": {"migration barrier, eV": {"r²SCAN": 0.85, "PBEsol": 0.82, "RPBE": 0.79, "optB86b-vdW": 0.81}, "vacancy's formation energy, eV": {"against pure Al": {"r²SCAN": 2.94, "PBEsol": 3.01, "RPBE": 2.71, "optB86b-vdW": 2.92}}, "activation energy with equilibrium vacancies, eV": {"against pure Al": {"r²SCAN": 3.95, "PBEsol": 3.96, "RPBE": 3.63, "optB86b-vdW": 3.87}}, "binding energy of the lowest pair, eV": {"r²SCAN": -0.16, "PBEsol": -0.13, "RPBE": -0.13, "optB86b-vdW": -0.14}, "activation energy at a fixed concentration of vacancies, eV": {"r²SCAN": 1.01, "PBEsol": 0.95, "RPBE": 0.92, "optB86b-vdW": 0.96}, "r²SCAN binding energy of a pair 5.33 Å apart, eV": -0.16, "the path's highest hop that moves the guest": {"in which": "the guest moves 3.06 Å", "its top over the lowest pair, eV": {"r²SCAN": 0.85, "PBEsol": 0.82, "RPBE": 0.79, "optB86b-vdW": 0.81}}, "directions": "That barrier is for travel within the (0 0 1) plane or any equivalent. No way in all three dimensions was established. A vacancy that goes further than 6.1 Å from the guest wasn't tried, and might open more directions at that barrier.", "agreement": "r²SCAN, PBEsol, RPBE and optB86b-vdW put the migration barrier from 0.79 to 0.85 eV, a spread of 7% of r²SCAN's value."}, "rates": {"about": "Each is log₁₀ of a rate in s⁻¹, as ν exp(−E/kT) with that functional's energy. ν is 6.8 THz, the frequency in a sine-shaped well of the limiting hop's r²SCAN height, length and mass. That leaves out the entropy and the number of equivalent hops, which can add two or more decades, and an error of 0.1 eV is 0.75 decades at 400 °C.", "one pair's passages over the highest saddle": {"100 °C": {"r²SCAN": 1.4, "PBEsol": 1.8, "RPBE": 2.1, "optB86b-vdW": 1.8}, "400 °C": {"r²SCAN": 6.5, "PBEsol": 6.7, "RPBE": 6.9, "optB86b-vdW": 6.7}, "800 °C": {"r²SCAN": 8.8, "PBEsol": 9.0, "RPBE": 9.1, "optB86b-vdW": 9.0}}}, "the lowest form, in r²SCAN": {"form": "The guest is on a site of Al, 0.01 Å from its centre. Empty site: Al (5.3 Å from the guest).", "guest's nearest atoms' distances, Å": {"Ta": [2.86, 2.86, 2.87, 2.87, 2.87, 2.87], "Al": [3.0, 3.01, 3.04, 3.04, 3.07, 3.07]}, "guest's moment, μB": 0.0, "relaxation volume, Å³": 0.6, "atoms around the guest (x y z from it, Å)": "Ta -1.53 0.88 -2.25; Ta -1.54 0.89 2.25; Ta 0.01 -1.79 -2.25; Ta 1.55 0.88 -2.25; Ta 0.01 -1.78 2.25; Ta 1.55 0.88 2.25; Al -1.48 -2.61 0.00; Al 1.52 2.59 0.00; Al 3.04 0.03 0.00; Al 1.49 -2.64 0.00; Al -1.60 2.62 0.00; Al -3.07 0.08 0.00"}, "the highest saddle, in r²SCAN": {"on a hop in which": "the guest moves 3.06 Å", "guest's nearest atoms' distances, Å": {"Al": [2.46, 2.84], "Ta": [2.64, 2.65, 3.04, 3.05, 3.05, 3.06]}, "guest's moment, μB": 0.0, "relaxation volume, Å³": 2.3, "atoms around the guest (x y z from it, Å)": "Al -2.13 1.24 -0.01; Ta 1.08 -0.62 2.32; Ta 1.08 -0.62 -2.33; Al 2.47 -1.41 -0.01; Ta -2.00 -0.59 2.22; Ta -0.48 2.04 2.21; Ta -2.00 -0.59 -2.23; Ta -0.48 2.04 -2.23"}, "path": {"about": "Energies here are r²SCAN's with the quicker settings, over form A, which is the lowest with the final ones. These hops can be repeated without end, and each round advances the guest by 2.66 Å along [2 1 0] on average.", "forms": {"A": {"energy, eV": 0.0, "form": "The guest is on a site of Al, 0.01 Å from its centre. Empty site: Al (5.3 Å from the guest)."}, "B": {"energy, eV": 0.24, "form": "The guest is on a site of Al, 0.02 Å from its centre. Empty site: Al (3.1 Å from the guest)."}}, "hops": [{"from": "A", "to": "B", "in which": "an atom of Al moves 2.93 Å", "top, eV": 0.76}, {"from": "B", "to": "B", "in which": "the guest moves 3.06 Å", "top, eV": 0.86}, {"from": "B", "to": "B", "in which": "an atom of Al moves 2.84 Å", "top, eV": 0.56}, {"from": "B", "to": "A", "in which": "an atom of Al moves 2.93 Å", "top, eV": 0.76}]}, "run_times": ["r²SCAN relaxation of the perfect supercell, in our DFT code (128 atoms): 80 s on 16 vCPUs (AMD EPYC).", "r²SCAN single points at the full cutoff, on the fine mesh with a search for lower electronic states, and on the coarse mesh, in our DFT code, 2 runs (127 to 128 atoms): 468 to 488 s each on 32 vCPUs (AMD EPYC).", "single points in PBEsol, RPBE, optB86b-vdW, in our DFT code, 2 runs (127 to 128 atoms): 179 to 204 s each on 8 vCPUs (AMD EPYC, Intel Xeon).", "relaxations of a reference crystal or molecule in each functional, in our DFT code, 10 runs (1 to 8 atoms): 4 to 43 s each on 8 vCPUs (AMD EPYC, Intel Xeon).", "a search for forms and paths with the learned potential PET-OMat-S 1.0, which only proposes structures (127 atoms): 710 s on 8 vCPUs (AMD EPYC).", "a stretch of the search for the lowest path, which is many r²SCAN relaxations and elastic bands, in our DFT code (127 atoms): 136 s on one H100.", "r²SCAN single points at the full cutoff, on the fine mesh with a search for lower electronic states, and on the coarse mesh, in our DFT code, 6 runs (127 to 128 atoms): 30 to 34 s each on one H100.", "single points in PBEsol, RPBE, optB86b-vdW, in our DFT code, 2 runs (127 to 128 atoms): 10 to 28 s each on one H100.", "a search for single sites' forms with the learned potential PET-OMat-S 1.0, which only proposes structures, 2 runs (127 to 128 atoms): 92 to 206 s each on 4 vCPUs (AMD EPYC).", "r²SCAN relaxations of one site, in our DFT code, 2 runs (127 to 128 atoms): 124 to 257 s each on 8 vCPUs (AMD EPYC, AMD EPYC 9755)."]}